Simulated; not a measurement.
{"formula": "CoO2", "space_group": "C2/m", "property": "magnetocrystalline anisotropy and orbital moments", "method": {"name": "r²SCAN with spin–orbit coupling, by second variation with a local stand-in for r²SCAN's exchange–correlation kernel in the spins' response", "program": "dft", "known_error": "On 20 ferromagnetic metals in our tests, given their measured structures and orders, it had the measured easy direction for 15 and the anisotropy constant within a factor of two for 10, but another order can reverse its sign."}, "notes": ["The finest k-mesh has 1,920 points, with 96 empty bands and a smearing of 0.1 eV.", "The remaining notes are on the crystal's structure and ground state.", "A crystal with this formula and space group has been made, but this one began from another, predicted structure, and needn't have the same arrangement of atoms.", "r²SCAN+U can choose the wrong magnetic order, or give one to a crystal that really has none."], "caution": "The crystal's structure or ground state is in some doubt; see the notes after the results.", "values": {"anisotropy_constant_MJ_per_m3": null}, "structure": {"cell": {"a": 13.274, "b": 2.839, "c": 4.271, "beta": 91.08}, "sites": [["Co", "2a", 0, 0, 0], ["Co", "4i", 0.3417, 0, 0.4897], ["O", "4i", 0.1034, 0, 0.2897], ["O", "4i", 0.2244, 0, 0.7154], ["O", "4i", 0.4414, 0, 0.2081]], "relaxed_in": "r²SCAN+U (U = 2.3 eV on Co)", "starting_structure": "a guess, made by putting other elements into another crystal's structure, and relaxing or resizing it with learned potentials"}, "ground_state": {"method": "r²SCAN+U", "program": "dft", "energy_above_hull_meV_per_atom": 151, "magnetic_order": "antiferromagnetic"}, "notes_on_the_results": {"notes": ["None of the figures below is given as a value, since it is an oxide or a halide that comes out as a metal, which is often false and then spoils the anisotropy.", "Spin–orbit coupling is added to the collinear state by second variation. In r²SCAN the spin moments within atomic spheres are Co1 ±0.55, Co2 ±0.64, O1 ±0.22, O2 ±0.06, O3 ±0.23 μB. This calculation leaves out the U, so its moments and gap differ from the ground state's.", "The easiest direction comes out as [0.16 0 1]. Spins along b cost 0.041 meV per magnetic atom more, and along [−0.65 0 1], the hardest, 0.049. The barrier between the first two is K = 0.245 MJ/m³, to within about 0.008 from the k-points and their smearing.", "Orbital moments within atomic spheres, in second variation, with the spins along [0.16 0 1] and then along b, and positive where parallel to the atom's spin: Co1 0.022 and 0.023; Co2 0.009 and 0.031; O1 0.005 and 0.006; O3 0.001 and 0.006 μB.", "In the calculated order, spins are opposed in all of the Co2–Co2 pairs at 2.82 Å and in none of the Co1–Co1 pairs at 2.84 Å. An element's sites are numbered as they come in the structure. The real crystal's pattern can be another.", "The remaining notes are on the crystal's structure and ground state.", "Another structure of this formula, one from our own calculations in space group Pnnm, lies 23 meV per atom below the crystal.", "The crystal comes out as a metal with its U, which suits insulators: a U favours moments, and an order of charges or orbitals that would open a gap can be missed."]}, "run_times": {"this_property": ["r²SCAN single point with force-theorem magnetic anisotropy, 2 runs (18 atoms, 240 k-points, spin-polarised): 86 s and 12 min (1,920-point k-mesh for the non-self-consistent bands) on 16 vCPUs (Intel Xeon).", "pymatgen, Ewald sums of magnetic dipoles: 1 s on 4 vCPUs (AMD EPYC).", "Together these used 3.5 vCPU-hours."]}}